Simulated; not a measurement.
{"material": "amorphous Hf₃₅Al₂₃Si₂₂Zr₂₀ oxide", "family": "amorphous high-κ oxides", "design": {"base": "Hf", "second": "Si", "second_percent": 22, "third": "Al", "third_percent": 23, "fourth": "Zr", "fourth_percent": 20, "nitrogen": 0}, "nominal_atomic_percent": {"Al": 7.97, "Hf": 12.13, "O": 65.34, "Si": 7.63, "Zr": 6.93}, "method": "One cell of this glass, which learned potentials quenched from the melt and DFT then relaxed. One cell's values scatter about the glass's. Springs kept the hot anions from pairing. So fast a quench leaves more disorder than a real glass has, and the composition may really crystallise or unmix. VASP then calculated the cells in r²SCAN+rVV10 at one k-point, without spin. A cell counts as relaxed if no force is over 0.15 eV/Å. A learned potential proposes how the ions follow a strain or a field, and directions in which it slides are pinned. That can leave one cell's modulus a fifth too high. The moduli are Voigt's averages, an upper bound. Neighbours are counted within 1.32 times the cation's usual distance to its three nearest anions, and their means are over the cations. The mean bond length averages each kind of bond's median. The formation energy is from the elements' crystals and molecules, whose runs had their own cutoff and k-meshes, with no correction. The electrons' responses are plain r²SCAN's. The spectrum is of independent electrons on a finer mesh, with the empty bands raised by HSE06's shift. Tauc's line is fitted where α is 30,000 to 200,000 per cm, and no gap is given where it ends well below the cells' lowest transitions. The index is at 633 nm, from ε∞ in a finite field, with that spectrum's dispersion.", "check_against_measurements": {"summary": "Against measurements on dense films and bulk glasses of oxides and oxynitrides, this method's mean error, and its root-mean-square error in a change, were: density 1% low and 5% (45 cases); Young's modulus 18% low and 21% (29 cases); index 1% high and 3% (34 cases); dielectric constant κ 3% low and 37% (76 cases); Tauc gap 13% low and 23% (31 cases, and 1 with no value). Over amorphous materials of all sorts, they were 1% high and 2% for 50 bond lengths, and 1% high and 13% for 53 coordination numbers. No formation energy or thermal conductivity was compared.", "properties": {"density": {"bar": "met", "least_change_taken_as_resolved": "12%"}, "Young's modulus": {"bar": "missed, with an error in a change of 21% (23% among films), against a bar of 11% and 64% for predicting no change", "least_change_taken_as_resolved": "26%"}, "refractive index": {"bar": "missed, with an error in a change of 4.1% among films, against a bar of 3.5% and 19% for predicting no change", "least_change_taken_as_resolved": "7%"}, "dielectric constant κ": {"bar": "missed, with an error in a change of 37% (45% among films), against a bar of 15% and 90% for predicting no change", "least_change_taken_as_resolved": "57%"}, "Tauc gap": {"bar": "missed, with an error in a change of 23%, against a bar of 9% and 39% for predicting no change", "least_change_taken_as_resolved": "26%"}, "mean bond length": {"bar": "missed, with an error in a change of 2.7% among films, against a bar of 2% and 22% for predicting no change", "least_change_taken_as_resolved": "4%"}, "mean coordination number": {"bar": "missed, with an error in a change of 13% (15% among films), against a bar of 10% and 69% for predicting no change", "least_change_taken_as_resolved": "17%"}}}, "atoms_in_the_cell": {"Al": 8, "Hf": 12, "O": 66, "Si": 8, "Zr": 7}, "density_g_per_cm3": 5.685, "youngs_modulus_gpa": 121.485, "mean_coordination": 5.4, "mean_bond_length_angstrom": 1.966, "formation_energy_ev_per_atom": -3.39, "static_dielectric_constant": 11.857, "refractive_index": 1.89, "tauc_gap_ev": 5.639, "bulk_modulus_gpa": 91.921, "shear_modulus_gpa": 47.465, "electronic_dielectric_constant": 3.487, "hse06_gap_between_levels_at_gamma_ev": 5.27, "failures": [], "structure_from_the_learned_potential": {"cubic_cell_side_angstrom": 10.78, "positions_angstrom": {"Al": [[7.604, 0.729, 6.382], [6.135, 9.042, 2.17], [6.426, 6.366, 1.088], [2.143, 1.208, 2.845], [2.507, 3.506, 8.507], [1.453, 3.658, 5.48], [0.529, 6.472, 8.439], [1.247, 1.507, 10.603]], "Hf": [[7.312, 3.55, 5.133], [6.965, 2.856, 1.139], [3.159, 7.9, 10.579], [3.816, 7.761, 6.561], [0.108, 9.124, 10.001], [8.438, 8.561, 7.744], [6.899, 7.336, 4.579], [10.239, 6.543, 5.159], [5.644, 0.405, 3.791], [8.5, 4.847, 9.701], [4.475, 0.621, 0.77], [8.477, 0.027, 0.24]], "O": [[1.267, 5.185, 4.492], [2.215, 2.603, 4.238], [6.238, 1.153, 1.975], [7.31, 1.461, 10.229], [3.071, 5.96, 0.453], [10.208, 7.937, 8.402], [3.715, 8.04, 8.612], [9.026, 4.815, 4.825], [6.604, 4.042, 9.82], [2.623, 8.73, 5.213], [2.602, 3.559, 10.503], [6.319, 3.362, 7.008], [8.514, 7.423, 5.861], [5.851, 4.748, 1.386], [10.319, 5.615, 9.706], [6.368, 0.593, 7.673], [5.546, 8.066, 5.77], [4.63, 9.968, 2.304], [1.356, 7.386, 9.815], [8.904, 9.719, 9.397], [5.045, 2.588, 0.301], [7.447, 3.53, 3.103], [6.727, 9.439, 3.803], [2.742, 7.044, 3.056], [5.108, 6.193, 7.685], [0.179, 7.949, 3.973], [0.152, 3.37, 6.526], [0.461, 1.018, 2.496], [8.623, 4.047, 0.791], [1.373, 10.068, 8.712], [6.414, 8.492, 8.474], [8.449, 10.035, 6.528], [0.577, 6.466, 6.7], [0.342, 2.884, 0.558], [1.754, 1.849, 8.824], [6.389, 5.436, 5.18], [1.77, 0.515, 6.358], [2.188, 10.577, 3.881], [4.927, 3.28, 4.8], [9.175, 3.393, 8.559], [3.429, 4.561, 3.103], [7.64, 6.382, 8.58], [3.568, 6.007, 5.392], [5.494, 6.654, 10.303], [4.439, 9.545, 10.546], [7.164, 9.526, 0.887], [10.426, 3.357, 2.975], [2.515, 0.962, 0.95], [8.587, 2.251, 6.339], [10.376, 1.101, 7.753], [8.698, 6.864, 3.048], [4.477, 0.958, 9.386], [10.672, 0.31, 10.669], [6.023, 7.318, 2.476], [3.728, 9.847, 6.968], [4.217, 0.446, 5.093], [1.884, 8.884, 1.023], [10.526, 5.982, 1.557], [4.314, 3.729, 8.611], [8.861, 1.584, 1.582], [3.932, 1.834, 2.759], [9.865, 8.594, 1.013], [1.686, 5.055, 8.783], [2.78, 3.688, 6.677], [8.103, 6.58, 0.585], [6.936, 1.415, 4.895]], "Si": [[3.73, 3.099, 3.753], [2.734, 5.762, 3.984], [10.349, 2.168, 1.874], [2.884, 10.394, 5.504], [6.106, 6.895, 8.766], [9.352, 7.173, 1.519], [9.821, 2.573, 7.334], [1.142, 0.609, 7.838]], "Zr": [[5.971, 2.283, 8.836], [4.471, 4.48, 10.633], [9.081, 4.708, 2.737], [4.717, 4.497, 6.553], [1.198, 5.04, 0.055], [4.89, 9.975, 8.542], [1.712, 8.734, 3.097]]}}, "structure_relaxed_by_dft": {"cubic_cell_side_angstrom": 10.77, "positions_angstrom": {"Al": [[7.594, 0.725, 6.364], [6.124, 9.023, 2.175], [6.415, 6.359, 1.095], [2.138, 1.217, 2.838], [2.504, 3.499, 8.493], [1.442, 3.659, 5.461], [0.532, 6.472, 8.431], [1.255, 1.528, 10.592]], "Hf": [[7.313, 3.552, 5.128], [6.955, 2.853, 1.147], [3.163, 7.885, 10.568], [3.802, 7.75, 6.555], [0.119, 9.118, 9.992], [8.426, 8.553, 7.748], [6.902, 7.334, 4.591], [10.245, 6.547, 5.151], [5.643, 0.403, 3.785], [8.492, 4.833, 9.7], [4.472, 0.618, 0.769], [8.47, 0.022, 0.249]], "O": [[1.265, 5.189, 4.469], [2.211, 2.603, 4.219], [6.233, 1.132, 1.962], [7.298, 1.456, 10.221], [3.064, 5.942, 0.443], [10.189, 7.921, 8.41], [3.723, 8.03, 8.611], [9.017, 4.816, 4.82], [6.592, 4.04, 9.815], [2.639, 8.725, 5.183], [2.591, 3.534, 10.48], [6.317, 3.36, 7.005], [8.519, 7.402, 5.877], [5.852, 4.741, 1.384], [10.304, 5.612, 9.695], [6.359, 0.588, 7.661], [5.549, 8.062, 5.785], [4.612, 9.943, 2.311], [1.365, 7.381, 9.793], [8.896, 9.727, 9.384], [5.034, 2.581, 0.307], [7.432, 3.524, 3.1], [6.726, 9.427, 3.805], [2.746, 7.046, 3.026], [5.1, 6.186, 7.681], [0.191, 7.95, 3.957], [0.141, 3.379, 6.512], [0.454, 1.014, 2.499], [8.62, 4.023, 0.788], [1.377, 10.052, 8.698], [6.406, 8.486, 8.472], [8.426, 10.016, 6.51], [0.607, 6.499, 6.69], [0.339, 2.894, 0.568], [1.748, 1.848, 8.807], [6.387, 5.432, 5.191], [1.766, 0.521, 6.341], [2.196, 10.585, 3.882], [4.926, 3.283, 4.797], [9.166, 3.37, 8.562], [3.43, 4.554, 3.088], [7.632, 6.37, 8.587], [3.568, 6.006, 5.374], [5.489, 6.649, 10.304], [4.441, 9.532, 10.539], [7.147, 9.5, 0.884], [10.404, 3.36, 2.982], [2.511, 0.977, 0.958], [8.574, 2.246, 6.333], [10.366, 1.092, 7.736], [8.709, 6.868, 3.068], [4.467, 0.963, 9.382], [10.667, 0.323, 10.658], [6.025, 7.3, 2.495], [3.705, 9.827, 6.965], [4.228, 0.457, 5.107], [1.877, 8.888, 1.001], [10.523, 5.981, 1.552], [4.306, 3.722, 8.598], [8.842, 1.581, 1.587], [3.947, 1.821, 2.758], [9.846, 8.599, 1.01], [1.67, 5.038, 8.772], [2.769, 3.686, 6.662], [8.1, 6.551, 0.612], [6.926, 1.423, 4.883]], "Si": [[3.736, 3.092, 3.745], [2.738, 5.765, 3.962], [10.33, 2.169, 1.88], [2.889, 10.39, 5.497], [6.095, 6.89, 8.763], [9.353, 7.174, 1.53], [9.811, 2.566, 7.324], [1.143, 0.606, 7.824]], "Zr": [[5.969, 2.279, 8.824], [4.464, 4.463, 10.627], [9.061, 4.712, 2.733], [4.713, 4.492, 6.548], [1.189, 5.031, 0.055], [4.885, 9.969, 8.537], [1.722, 8.747, 3.082]]}}, "run_times": ["melt and quench on the learned potential PET-MAD-S 1.6 (with VASP's single points, to correct its pressure), 6 runs (98 to 101 atoms): 3,477 to 7,669 s each on 4 vCPUs (AMD EPYC, Intel Xeon).", "r²SCAN+rVV10 relaxation in VASP, 6 runs (98 to 101 atoms): 256 to 394 s each on 16 vCPUs (AMD EPYC, Intel Xeon).", "r²SCAN response to a field in VASP, 4 runs (98 to 101 atoms): 1,532 to 3,021 s each on 16 vCPUs (AMD EPYC, Intel Xeon).", "r²SCAN+rVV10 force constants in VASP, 4 runs (98 to 101 atoms): 469 to 709 s each on 16 vCPUs (AMD EPYC, Intel Xeon).", "r²SCAN+rVV10 elastic constants in VASP, 5 runs (101 atoms): 713 to 1,086 s each on 16 vCPUs (AMD EPYC, Intel Xeon).", "HSE06 levels in VASP, 4 runs (98 to 101 atoms): 224 to 247 s each on 16 vCPUs (AMD EPYC, Intel Xeon).", "r²SCAN optical spectrum in VASP, 4 runs (98 to 101 atoms): 570 to 1,079 s each on 16 vCPUs (AMD EPYC).", "r²SCAN response to a field in VASP (again, by damped steps, as the Born charges had missed their sum rule) (98 atoms): 2,426 s on 16 vCPUs (AMD EPYC).", "r²SCAN+rVV10 elastic constants in VASP, with no result: 1,171 s on 16 vCPUs (AMD EPYC)."]}